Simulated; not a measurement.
{"formula": "AgRh2Se4", "space_group": "Fd-3m", "property": "optical response and colour of a metal", "method": {"name": "r²SCAN", "program": "dft", "known_error": "In our tests on 21 metals, its reflectance near 633 nm missed the measured one by 4 percentage points in the median, but by 19 to 28 in copper, TiN and AuAl₂, and in an earlier test by 38 in VN."}, "notes": ["The spectrum is that of independent particles, without local fields or spin–orbit coupling. The free electrons' damping isn't calculated, but taken as 0.1 eV. The transitions between bands are smeared by 0.1 eV, and their lifetimes, which would smooth peaks and dips, are left out.", "A reflectance is a flat surface's at normal incidence, and the colour is that of its mirror reflection in daylight. They and ε are means over polarisations. The film is free-standing and has that mean ε, and the sunlight is AM1.5G. The sphere is far smaller than the wavelength, and a value for a range is a mean over photon energy. The dip is the lowest clear local minimum from 390 to 750 nm, and its place is only rough.", "The lowest plasmon is taken as the first energy at which ε₁ rises through zero with an ε₂ under 2, or under 5 if that zero is sharp. The strongest peak of energy loss can lie far higher. Over 8 eV ε₁ often grazes zero, so the plasmon can be many eV wide, and another zero could have counted. Its energy hasn't been tested against measurement."], "values": {"unscreened_plasma_energy_of_free_electrons_eV": 2.01, "lowest_plasmon_eV": 19.5, "interband_onset_eV": null, "reflectance_percent": {"450 nm": 47, "550 nm": 43, "633 nm": 40, "650 nm": 40}, "permittivity_at_633_nm": {"ε1": 8.3, "ε2": 12}, "dip_in_reflectance": {"wavelength_nm": 610, "reflectance_percent": 39}, "interband_ε2": {"0.5 eV": 30, "0.75 eV": 12, "1 eV": 5.8, "1.25 eV": 8.3, "1.5 eV": 15, "2 eV": 12, "3 eV": 11, "5 eV": 5.8}, "colour_CIELAB": {"L*": 71, "a*": -1, "b*": -5, "C*": 5}, "sunlight_absorbed_by_an_opaque_piece_percent": 58, "daylight_through_a_10_nm_film_percent": 31, "absorption_of_a_small_sphere_in_water_um2_per_um3": {"400 to 700 nm": 14, "700 to 1350 nm": 4.5}, "mean_interband_ε2_from_800_to_2500_nm": 12}, "structure": {"origin_choice": 2, "cell": {"a": 10.58}, "sites": [["Ag", "8a", 0.125, 0.125, 0.125], ["Rh", "16d", 0.5, 0.5, 0.5], ["Se", "32e", 0.2654, 0.2654, 0.2654]], "relaxed_in": "r²SCAN", "starting_structure": "a calculated one from the Open Quantum Materials Database"}, "ground_state": {"method": "r²SCAN", "program": "dft", "energy_above_hull_meV_per_atom": 6, "magnetic_order": "none"}, "notes_on_the_results": {"notes": ["The mean ε₁ first rises through zero at 0.78 eV, but with an ε₂ of 12 that is too damped to count as a plasmon. The lowest zero that is sharp, or has little loss, is the plasmon at 19.50 eV.", "Up to 8 eV, the mean ε₂ of the transitions between bands has local peaks of 15 at 1.6 eV, 16 at 2.7 eV and 5.3 at 6.6 eV. It is already over 1 at 0.3 eV, the lowest energy that is looked at, so no onset is given. A clear window, in which it stays under 1 just above the plasmon, is looked for only where the plasmon lies under 5 eV.", "Between 0.5 and 5 eV, a small sphere of it in water absorbs with its most prominent peak at 0.84 eV, where its cross-section for each volume is 6.9 μm² per μm³ and ε is 2.0 + 9.9i. By 5 eV that cross-section has risen further, to 63. The sphere's plasmon needs ε₁ near −3.5 and a small ε₂."]}, "run_times": {"this_property": ["r²SCAN single point with independent-particle optics (14 atoms, 6×6×6 k-mesh, 223 bands, k·p interpolation between the k-points): 37 s on 4 vCPUs (AMD EPYC)."]}}